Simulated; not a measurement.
{"material": "NbSi₂ on InP(001)", "family": "semiconductors under one contact", "design": {"semiconductor": "InP", "face": "(001)", "contact": "NbSi2"}, "name": "NbSi₂ on InP(001)", "semiconductor": "InP", "semiconductor_face": "(001)", "contact": "NbSi2", "contact_structure": "CrSi₂ type", "contact_space_group": "P6_222", "spin": "none, so any magnetic order is left out", "terminating_element": null, "segregated_element": null, "method": "Periodic cells of alternating semiconductor and contact, each with two interfaces and its own orientation of the contact, which takes the strain. The learned potential PET-MAD chose each cell's endings and arrangement. Our DFT code then relaxed all but the semiconductor's middle in r²SCAN (PAW, 480 eV). A barrier joins r²SCAN's Fermi level to the bulk's HSE06 band edges through the electrostatic potential in that middle, with spin–orbit coupling in the valence edge. It and the interface energy are means of the cell's two interfaces. The interface energy is against the bulk semiconductor and the strained contact, whose strain energy is the learned potential's, at the chemical potentials given, which are in the middle of any range that is left free, and against the pure element for any added atoms. That with no reservoir has each cell at the potentials that favour it least, of those that the two crystals allow. A relaxation has settled once its forces are under 0.12 eV/Å and the next step promises under 0.03 eV, or once they are under 0.35 eV/Å and two steps have gained under 0.03 eV.", "check_against_measurements": {"summary": "The calculated electron barriers were compared with 84 published values, for cleanly laid metals and a few silicides on 16 semiconductors, and their difference between two semiconductors under one contact was 0.42 eV off (root mean square), or 0.38 eV without two partly finished cases. Diamond, SiC, GaN and ZnO were then set aside, as their barriers had been 0.6 to 1.2 eV off in separate checks of changing the contact, and on the other eleven it was 0.30 eV off, against 0.58 eV for predicting none, with barriers that were 0.16 eV too low on average, and nearly 0.4 eV on ZnS, ZnTe and CdTe. The difference between two contacts on one III–V crystal was worse than predicting none, and so was that between two nitrides or other such compounds on Si or Ge. On Ge, counting a later comparison, six of the seven contacts that were calculated under 0.35 eV measure 0.49 to 0.60. The ordered alloys, InAs, GaSb, AlSb, AlP, BP, BAs, BeTe, CdSe, the polar faces of CdS, compound contacts on any of these but Si and Ge, hole barriers, interface energies and the effect of changing the face are unchecked.", "properties": {"electron barrier": {"bar": "missed, with an error in a change of 0.42 eV, against a bar of 0.40 and 1.50 for predicting no change, once two partly finished cases are counted", "least_change_taken_as_resolved": "0.45 eV"}}, "failed": {"a barrier's change between two contacts on one III–V crystal": "an error in a change of 0.22 eV, against a bar of 0.40 and 0.17 for predicting no change", "a barrier's change between two nitrides or other such compounds on Si or Ge": "an error in a change of 0.36 eV, against a bar of 0.40 and 0.26 for predicting no change"}}, "notes": ["with one cell, the barrier is that of the arrangement found, and another search could give a different one", "every interface is clean and at 0 K; the search lets the outer 3 to 4 Å of each crystal mix, which for a reactive metal can take up most or all of the contact, as that may be only 11 Å thick", "the search is short and can miss the lowest arrangement, and the barriers have no image lowering or band bending", "the k-mesh is shifted to leave out the zone's centre, so states at a band's very edge aren't sampled; a negative barrier means that the Fermi level lies in the band, and its size is rough", "VASP supplied the band edges' small steps from the k-mesh to the true extrema, and the spin–orbit shift"], "caution": "Some of these results are doubtful; see the notes after them.", "electron_barrier_eV": 0.36, "hole_barrier_eV": 0.98, "hse06_band_gap_eV": 1.34, "interface_energy_J_per_m2": 1.3, "interface_energy_with_no_reservoir_J_per_m2": 1.48, "values_are": "means over the cells", "cells_without_a_result": 0, "barrier_standard_error_eV": 0.14, "barrier_standard_error_is": "from the 0.14 eV by which such a contact's cells usually scatter", "chemical_potentials_against_the_elements_eV": {"In": -0.38, "P": -0.38, "Nb": -0.8, "Si": -0.4}, "cells": [{"contact_face": "(0001)", "contact_strains_percent": [4.5, 0.5], "area_angstrom2": 104.6, "formula": "In48Nb40P54Si80", "electron_barrier_eV": 0.36, "hole_barrier_eV": 0.98, "interface_energy_J_per_m2": 1.3, "rough_electron_barriers_at_the_semiconductors_upper_and_lower_faces_from_the_field_in_its_middle_eV": [0.43, 0.29], "k_mesh": [4, 2, 1], "largest_force_eV_per_angstrom": 0.049, "relaxation_settled": true, "thickest_mixed_layer_angstrom": 0.0, "contact_atoms": 120, "contact_atoms_over_3.6_angstrom_from_the_semiconductors": 90, "structure_from_the_learned_potential": {"lattice_angstrom": [[-8.349, 0.0, 0.0], [-4.174, -12.523, 0.0], [4.183, 1.994, 42.347]], "species": ["Si", "Si", "Nb", "Si", "Si", "Nb", "Nb", "Si", "Si", "Si", "Si", "Nb", "Nb", "Si", "Si", "Si", "Si", "Si", "Si", "Nb", "Si", "Si", "Nb", "Nb", "Si", "Nb", "Nb", "Si", "Si", "Si", "P", "P", "P", "P", "P", "P", "P", "In", "In", "In", "In", "In", "In", "P", "P", "P", "P", "P", "P", "In", "In", "In", "In", "In", "In", "P", "P", "P", "P", "P", "P", "In", "In", "In", "In", "In", "In", "P", "P", "P", "P", "P", "P", "In", "In", "In", "In", "In", "In", "P", "P", "P", "P", "P", "P", "In", "In", "In", "In", "In", "In", "P", "P", "P", "P", "P", "P", "In", "In", "In", "In", "In", "In", "P", "P", "P", "P", "P", "P", "In", "In", "In", "In", "In", "In", "P", "P", "P", "P", "P", "P", "In", "In", "In", "In", "In", "In", "P", "P", "P", "P", "P", "Nb", "Nb", "Nb", "Nb", "Nb", "Si", "Si", "Si", "Si", "Si", "Si", "Si", "Si", "Si", "Si", "Si", "Si", "Si", "Si", "Si", "Si", "Si", "Si", "Nb", "Nb", "Nb", "Si", "Si", "Nb", "Nb", "Si", "Si", "Si", "Si", "Si", "Nb", "Nb", "Nb", "Nb", "Nb", "Si", "Si", "Si", "Si", "Si", "Nb", "Nb", "Nb", "Nb", "Nb", "Si", "Si", "Si", "Si", "Si", "Si", "Si", "Si", "Si", "Si", "Si", "Si", "Si", "Si", "Si", "Si", "Si", "Si", "Si", "Si", "Nb", "Nb", "Nb", "Nb", "Nb", "Si", "Si", "Si", "Si", "Si", "Nb", "Nb", "Nb", "Nb", "Nb", "Si", "Si", "Si", "Si", "Si"], "cartesian_positions_angstrom": [[-11.117, -10.705, -16.152], [-5.565, -10.832, -16.149], [-8.346, -10.763, -16.133], [-1.401, -3.341, -16.115], [-9.738, -8.366, -16.126], [-4.173, -8.272, -16.119], [-8.324, -5.756, -16.108], [-2.784, -5.69, -16.107], [-2.749, -0.633, -16.105], [-6.958, -8.187, -16.105], [-5.604, -5.849, -16.081], [-4.195, -3.259, -16.078], [-8.347, -0.749, -16.08], [-5.585, -0.827, -16.073], [-6.9, -3.16, -16.07], [-2.68, -2.803, -14.072], [-9.782, -6.085, -14.063], [-5.662, -8.299, -14.005], [-11.039, -8.343, -13.977], [-4.165, -10.699, -13.978], [-9.853, -10.783, -13.971], [-6.837, -10.778, -13.961], [-8.348, -3.218, -13.927], [-4.179, -5.917, -13.917], [-6.907, -0.701, -13.892], [-4.161, -0.613, -13.903], [-8.35, -8.368, -13.873], [-1.379, -0.615, -13.765], [-6.933, -5.664, -13.733], [-5.562, -3.353, -13.706], [-2.161, -4.496, -12.67], [-8.352, -10.475, -12.118], [-8.496, -1.673, -11.959], [-8.037, -6.748, -11.938], [-4.476, -2.119, -11.928], [-4.058, -7.233, -11.715], [-4.166, -9.549, -11.71], [-10.242, -6.338, -10.425], [-2.247, -2.164, -10.455], [-6.305, -10.351, -10.36], [-10.393, -10.316, -10.354], [-6.445, -1.982, -10.35], [-6.116, -6.447, -10.279], [-6.289, -4.201, -8.981], [-2.154, -0.007, -8.971], [-2.088, -4.23, -8.92], [-10.496, -12.431, -8.882], [-10.291, -8.326, -8.761], [-6.251, -8.413, -8.682], [-8.306, -8.352, -7.228], [-8.356, -4.181, -7.432], [-4.084, -8.362, -7.349], [-4.194, -4.181, -7.445], [-4.202, 0.008, -7.424], [-0.085, 0.016, -7.422], [-8.345, -6.215, -5.876], [-8.351, -2.085, -5.949], [-4.173, -6.247, -5.918], [-4.179, -2.093, -5.95], [-8.348, -10.484, -5.87], [-4.173, -10.456, -5.897], [-6.262, -10.436, -4.428], [-6.262, -6.262, -4.428], [-10.436, -10.436, -4.428], [-2.087, -6.262, -4.428], [-2.087, -2.087, -4.428], [-6.262, -2.087, -4.428], [-6.262, -8.349, -2.952], [-6.262, -4.174, -2.952], [-10.436, -8.349, -2.952], [-2.087, -4.174, -2.952], [-6.262, -12.524, -2.952], [-10.436, -12.524, -2.952], [0.0, 0.0, -1.476], [-4.174, -8.349, -1.476], [-4.174, 0.0, -1.476], [-8.349, -8.349, -1.476], [-8.349, -4.174, -1.476], [-4.174, -4.174, -1.476], [-4.174, -10.436, 0.0], [-4.174, -6.262, 0.0], [-8.349, -10.436, 0.0], [-8.349, -6.262, 0.0], [-8.349, -2.087, 0.0], [-4.174, -2.087, 0.0], [-6.262, -2.087, 1.476], [-10.436, -10.436, 1.476], [-2.087, -2.087, 1.476], [-6.262, -10.436, 1.476], [-6.262, -6.262, 1.476], [-2.087, -6.262, 1.476], [-10.436, -12.524, 2.952], [-10.436, -8.349, 2.952], [-6.262, -12.524, 2.952], [-6.262, -8.349, 2.952], [-6.262, -4.174, 2.952], [-2.087, -4.174, 2.952], [-4.174, -4.174, 4.428], [-4.174, 0.0, 4.428], [-8.349, -4.174, 4.428], [0.0, 0.0, 4.428], [-4.174, -8.349, 4.428], [-8.349, -8.349, 4.428], [-4.174, -2.094, 5.948], [-8.352, -10.447, 5.909], [-8.347, -2.078, 5.908], [-4.174, -10.431, 5.949], [-4.174, -6.263, 5.88], [-8.35, -6.262, 5.872], [-2.09, -6.266, 7.328], [-2.06, -2.065, 7.415], [-6.26, -6.252, 7.324], [-6.287, -2.062, 7.419], [-10.412, -10.458, 7.423], [-6.29, -10.456, 7.414], [-6.365, -8.305, 8.838], [-1.99, -4.215, 8.842], [-6.357, -4.207, 8.852], [-10.347, -8.313, 8.855], [-2.092, 0.001, 8.947], [-6.266, -0.0, 8.956], [-4.191, -8.48, 10.154], [-4.169, -4.033, 10.156], [-8.362, -0.205, 10.513], [-8.353, -12.314, 10.514], [-8.351, -7.752, 10.478], [-8.353, -4.758, 10.481], [-4.167, -6.258, 11.533], [-2.034, -2.445, 11.75], [-6.296, -10.07, 11.753], [-6.307, -2.457, 11.78], [-10.385, -10.058, 11.781], [-8.341, -6.259, 13.108], [-4.158, -3.854, 13.178], [-4.172, -8.665, 13.182], [-8.34, -1.195, 13.217], [-8.338, -11.321, 13.217], [-2.687, -6.242, 13.231], [-5.643, -6.276, 13.236], [-6.917, -8.528, 13.261], [-1.411, -3.987, 13.262], [-9.782, -8.48, 13.265], [-6.893, -4.039, 13.269], [-5.539, -1.027, 13.302], [-11.132, -11.496, 13.307], [-2.773, -1.043, 13.312], [-5.552, -11.47, 13.315], [-5.558, -3.675, 15.384], [-11.121, -8.848, 15.384], [-2.773, -3.833, 15.389], [-5.558, -8.688, 15.389], [-6.92, -1.35, 15.405], [-9.758, -11.173, 15.406], [-1.384, -1.195, 15.412], [-6.947, -11.329, 15.413], [-8.346, -8.78, 15.412], [-8.335, -3.743, 15.414], [-4.164, -6.261, 15.42], [-9.706, -6.168, 15.437], [-6.978, -6.354, 15.438], [-4.164, -1.283, 15.456], [-4.167, -11.242, 15.458], [-9.096, -10.016, 17.586], [-4.923, -7.512, 17.575], [-9.088, -4.998, 17.581], [-4.929, -2.515, 17.594], [-0.744, -0.006, 17.588], [-6.254, -10.019, 17.562], [-10.431, -7.522, 17.56], [-6.251, -5.008, 17.56], [-2.079, -2.512, 17.563], [-6.254, -0.004, 17.566], [-3.4, -10.014, 17.595], [-7.592, -7.53, 17.583], [-3.406, -5.016, 17.581], [-7.581, -2.512, 17.59], [-3.411, -0.001, 17.591], [-8.341, -11.276, 19.735], [-4.166, -8.767, 19.73], [-8.34, -6.265, 19.724], [-4.165, -3.763, 19.733], [-8.341, -1.258, 19.737], [-5.59, -11.342, 19.741], [-9.764, -8.836, 19.739], [-5.589, -6.333, 19.734], [-1.415, -3.826, 19.744], [-5.588, -1.322, 19.745], [-6.913, -8.703, 19.742], [-2.738, -6.197, 19.737], [-6.914, -3.694, 19.742], [-2.74, -1.19, 19.746], [-11.09, -11.209, 19.745], [-5.59, -8.708, 21.909], [-9.761, -6.192, 21.909], [-5.588, -3.691, 21.914], [-1.416, -1.187, 21.922], [-9.766, -11.211, 21.918], [-6.915, -11.36, 21.917], [-11.089, -8.848, 21.912], [-6.913, -6.335, 21.909], [-2.739, -3.831, 21.916], [-6.916, -1.332, 21.921], [-4.166, -11.282, 21.926], [-8.339, -8.774, 21.919], [-4.164, -6.265, 21.917], [-8.338, -3.763, 21.925], [-4.166, -1.255, 21.929], [-9.078, -10.041, 24.076], [-4.915, -7.531, 24.059], [-9.099, -5.008, 24.085], [-4.914, -2.522, 24.076], [-0.739, -0.007, 24.1], [-6.248, -10.039, 24.072], [-10.429, -7.519, 24.065], [-6.248, -5.016, 24.081], [-2.078, -2.514, 24.088], [-6.256, -0.011, 24.089], [-3.41, -10.032, 24.078], [-7.588, -7.517, 24.066], [-3.409, -5.015, 24.077], [-7.59, -2.501, 24.087], [-3.405, -0.012, 24.105]]}, "structure_relaxed_in_r2scan": {"lattice_angstrom": [[-8.349, 0.0, 0.0], [-4.174, -12.523, 0.0], [4.202, 1.999, 42.353]], "species": ["Si", "Si", "Nb", "Si", "Si", "Nb", "Nb", "Si", "Si", "Si", "Si", "Nb", "Nb", "Si", "Si", "Si", "Si", "Si", "Si", "Nb", "Si", "Si", "Nb", "Nb", "Si", "Nb", "Nb", "Si", "Si", "Si", "P", "P", "P", "P", "P", "P", "P", "In", "In", "In", "In", "In", "In", "P", "P", "P", "P", "P", "P", "In", "In", "In", "In", "In", "In", "P", "P", "P", "P", "P", "P", "In", "In", "In", "In", "In", "In", "P", "P", "P", "P", "P", "P", "In", "In", "In", "In", "In", "In", "P", "P", "P", "P", "P", "P", "In", "In", "In", "In", "In", "In", "P", "P", "P", "P", "P", "P", "In", "In", "In", "In", "In", "In", "P", "P", "P", "P", "P", "P", "In", "In", "In", "In", "In", "In", "P", "P", "P", "P", "P", "P", "In", "In", "In", "In", "In", "In", "P", "P", "P", "P", "P", "Nb", "Nb", "Nb", "Nb", "Nb", "Si", "Si", "Si", "Si", "Si", "Si", "Si", "Si", "Si", "Si", "Si", "Si", "Si", "Si", "Si", "Si", "Si", "Si", "Nb", "Nb", "Nb", "Si", "Si", "Nb", "Nb", "Si", "Si", "Si", "Si", "Si", "Nb", "Nb", "Nb", "Nb", "Nb", "Si", "Si", "Si", "Si", "Si", "Nb", "Nb", "Nb", "Nb", "Nb", "Si", "Si", "Si", "Si", "Si", "Si", "Si", "Si", "Si", "Si", "Si", "Si", "Si", "Si", "Si", "Si", "Si", "Si", "Si", "Si", "Nb", "Nb", "Nb", "Nb", "Nb", "Si", "Si", "Si", "Si", "Si", "Nb", "Nb", "Nb", "Nb", "Nb", "Si", "Si", "Si", "Si", "Si"], "cartesian_positions_angstrom": [[-11.146, -10.7, -16.134], [-5.588, -10.85, -16.145], [-8.375, -10.777, -16.1], [-1.409, -3.36, -16.113], [-9.765, -8.389, -16.123], [-4.191, -8.271, -16.062], [-8.338, -5.756, -16.116], [-2.791, -5.666, -16.098], [-2.77, -0.628, -16.1], [-6.979, -8.186, -16.099], [-5.625, -5.862, -16.079], [-4.207, -3.238, -16.096], [-8.372, -0.752, -16.067], [-5.612, -0.838, -16.064], [-6.923, -3.155, -16.057], [-2.705, -2.783, -14.084], [-9.772, -6.069, -14.056], [-5.726, -8.278, -13.968], [-11.027, -8.296, -13.94], [-4.198, -10.679, -13.991], [-9.876, -10.767, -13.954], [-6.852, -10.717, -13.966], [-8.386, -3.254, -13.949], [-4.187, -5.9, -13.959], [-6.939, -0.646, -13.88], [-4.18, -0.584, -13.879], [-8.38, -8.352, -13.868], [-1.376, -0.65, -13.779], [-6.948, -5.679, -13.748], [-5.607, -3.414, -13.727], [-2.232, -4.5, -12.673], [-8.353, -10.632, -12.108], [-8.477, -1.68, -11.961], [-8.022, -6.734, -11.9], [-4.505, -2.149, -11.932], [-4.023, -7.198, -11.687], [-4.132, -9.53, -11.699], [-10.216, -6.314, -10.431], [-2.263, -2.165, -10.47], [-6.263, -10.354, -10.359], [-10.388, -10.305, -10.343], [-6.442, -1.985, -10.338], [-6.082, -6.423, -10.281], [-6.274, -4.194, -8.972], [-2.143, -0.011, -8.982], [-2.08, -4.217, -8.924], [-10.496, -12.427, -8.886], [-10.284, -8.307, -8.774], [-6.252, -8.405, -8.704], [-8.301, -8.351, -7.238], [-8.344, -4.184, -7.433], [-4.086, -8.364, -7.37], [-4.185, -4.176, -7.442], [-4.193, 0.016, -7.434], [-0.078, 0.013, -7.42], [-8.344, -6.217, -5.876], [-8.348, -2.088, -5.942], [-4.172, -6.25, -5.921], [-4.177, -2.083, -5.947], [-8.346, -10.48, -5.872], [-4.172, -10.452, -5.899], [-6.262, -10.436, -4.428], [-6.262, -6.262, -4.428], [-10.436, -10.436, -4.428], [-2.087, -6.262, -4.428], [-2.087, -2.087, -4.428], [-6.262, -2.087, -4.428], [-6.262, -8.349, -2.952], [-6.262, -4.174, -2.952], [-10.436, -8.349, -2.952], [-2.087, -4.174, -2.952], [-6.262, -12.524, -2.952], [-10.436, -12.524, -2.952], [0.0, 0.0, -1.476], [-4.174, -8.349, -1.476], [-4.174, 0.0, -1.476], [-8.349, -8.349, -1.476], [-8.349, -4.174, -1.476], [-4.174, -4.174, -1.476], [-4.174, -10.436, 0.0], [-4.174, -6.262, 0.0], [-8.349, -10.436, 0.0], [-8.349, -6.262, 0.0], [-8.349, -2.087, 0.0], [-4.174, -2.087, 0.0], [-6.262, -2.087, 1.476], [-10.436, -10.436, 1.476], [-2.087, -2.087, 1.476], [-6.262, -10.436, 1.476], [-6.262, -6.262, 1.476], [-2.087, -6.262, 1.476], [-10.436, -12.524, 2.952], [-10.436, -8.349, 2.952], [-6.262, -12.524, 2.952], [-6.262, -8.349, 2.952], [-6.262, -4.174, 2.952], [-2.087, -4.174, 2.952], [-4.174, -4.174, 4.428], [-4.174, 0.0, 4.428], [-8.349, -4.174, 4.428], [0.0, 0.0, 4.428], [-4.174, -8.349, 4.428], [-8.349, -8.349, 4.428], [-4.177, -2.095, 5.944], [-8.347, -10.449, 5.905], [-8.348, -2.074, 5.904], [-4.169, -10.429, 5.944], [-4.174, -6.262, 5.881], [-8.348, -6.262, 5.865], [-2.086, -6.272, 7.333], [-2.062, -2.059, 7.416], [-6.261, -6.253, 7.333], [-6.288, -2.054, 7.422], [-10.406, -10.469, 7.423], [-6.282, -10.465, 7.417], [-6.368, -8.312, 8.834], [-1.972, -4.213, 8.832], [-6.39, -4.201, 8.849], [-10.303, -8.323, 8.85], [-2.083, -0.001, 8.954], [-6.258, -0.001, 8.968], [-4.167, -8.45, 10.122], [-4.175, -4.072, 10.116], [-8.352, -0.224, 10.529], [-8.337, -12.304, 10.528], [-8.322, -7.794, 10.534], [-8.368, -4.732, 10.535], [-4.167, -6.258, 11.525], [-2.083, -2.486, 11.73], [-6.252, -10.045, 11.729], [-6.259, -2.5, 11.771], [-10.421, -10.031, 11.77], [-8.341, -6.264, 13.14], [-4.173, -3.85, 13.243], [-4.158, -8.682, 13.241], [-8.335, -1.205, 13.243], [-8.346, -11.326, 13.242], [-2.706, -6.265, 13.247], [-5.626, -6.268, 13.247], [-6.855, -8.505, 13.262], [-1.478, -4.026, 13.264], [-9.814, -8.457, 13.262], [-6.866, -4.074, 13.263], [-5.556, -1.01, 13.286], [-11.123, -11.521, 13.286], [-2.753, -1.031, 13.294], [-5.579, -11.498, 13.294], [-5.567, -3.652, 15.389], [-11.113, -8.879, 15.388], [-2.772, -3.829, 15.392], [-5.56, -8.699, 15.391], [-6.91, -1.382, 15.389], [-9.769, -11.15, 15.389], [-1.388, -1.208, 15.392], [-6.944, -11.324, 15.392], [-8.335, -8.773, 15.383], [-8.345, -3.757, 15.384], [-4.166, -6.264, 15.416], [-9.723, -6.165, 15.421], [-6.957, -6.366, 15.421], [-4.158, -1.279, 15.435], [-4.173, -11.253, 15.436], [-9.103, -10.018, 17.574], [-4.928, -7.521, 17.573], [-9.099, -5.003, 17.57], [-4.94, -2.513, 17.589], [-0.759, -0.021, 17.568], [-6.248, -10.021, 17.56], [-10.429, -7.519, 17.561], [-6.25, -5.012, 17.561], [-2.081, -2.511, 17.561], [-6.253, -0.005, 17.556], [-3.39, -10.016, 17.587], [-7.582, -7.527, 17.57], [-3.399, -5.011, 17.574], [-7.576, -2.512, 17.574], [-3.394, 0.01, 17.568], [-8.336, -11.273, 19.739], [-4.167, -8.774, 19.738], [-8.339, -6.266, 19.729], [-4.163, -3.759, 19.74], [-8.341, -1.257, 19.742], [-5.588, -11.346, 19.737], [-9.766, -8.84, 19.734], [-5.591, -6.34, 19.73], [-1.413, -3.83, 19.74], [-5.59, -1.319, 19.738], [-6.917, -8.702, 19.737], [-2.738, -6.191, 19.732], [-6.913, -3.69, 19.736], [-2.742, -1.185, 19.738], [-11.088, -11.214, 19.734], [-5.594, -8.695, 21.92], [-9.765, -6.178, 21.917], [-5.595, -3.688, 21.924], [-1.413, -1.18, 21.932], [-9.768, -11.198, 21.924], [-6.914, -11.365, 21.926], [-11.087, -8.853, 21.924], [-6.91, -6.343, 21.917], [-2.738, -3.83, 21.925], [-6.909, -1.333, 21.927], [-4.166, -11.277, 21.924], [-8.341, -8.77, 21.927], [-4.165, -6.267, 21.92], [-8.339, -3.756, 21.929], [-4.161, -1.263, 21.928], [-9.091, -10.044, 24.086], [-4.918, -7.531, 24.077], [-9.096, -5.012, 24.104], [-4.929, -2.52, 24.086], [-0.749, 0.008, 24.106], [-6.25, -10.03, 24.085], [-10.425, -7.511, 24.077], [-6.244, -5.018, 24.093], [-2.085, -2.509, 24.104], [-6.256, -0.0, 24.098], [-3.411, -10.026, 24.09], [-7.585, -7.503, 24.084], [-3.398, -5.018, 24.084], [-7.576, -2.495, 24.097], [-3.412, -0.012, 24.11]]}}], "notes_on_the_results": {"notes": ["in cell 1 the two interfaces together are rich in the semiconductor's anions, as the search could choose among a face's endings and add atoms; a real contact with fewer to draw on could have another barrier", "the search could add or remove atoms at the chemical potentials given, as if from a reservoir, and the interface energy includes what that gained; had the two crystals been their only source, with pure elements left over, the same cells would give 1.48 J/m², or less if those elements reacted in turn"]}, "run_times": ["structure search with the learned potential PET-MAD (222 atoms): 1,266 s on 16 vCPUs (AMD EPYC).", "r²SCAN relaxation in our DFT code (222 atoms): 575 s on 16 vCPUs (Intel Xeon).", "r²SCAN single point in our DFT code (222 atoms): 298 s on 60 vCPUs (AMD EPYC)."]}